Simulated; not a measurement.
{"formula": "PrCrB4", "space_group": "Pbam", "property": "electric field gradients and quadrupole couplings", "method": {"name": "r²SCAN", "program": "our DFT code", "known_error": "In our tests on 74 crystals, none a known magnet or with a U, 83 quadrupole couplings lay typically 10% from the measured ones, but small ones can be far off, and in four salts with nearly degenerate d orbitals Fe's Mössbauer splittings were mostly 1.6 to 3 times too large."}, "notes": ["The gradients are for atoms at rest. Vzz is the tensor's principal value of largest size. A coupling is the size of eQVzz/h, for the isotope's tabulated quadrupole moment Q (Stone, IAEA, INDC(NDS)-0833, 2021). A site's number counts its element's sites in the structure's order.", "The gradients are those of the magnetic state, whose order, uneven filling of the orbitals or slight distortion can give a site a gradient or an asymmetry that the structure's symmetry forbids. Where it makes a site's atoms differ, the largest is given. An NQR line leaves out the hyperfine field of that order, which would split it.", "In our tests on five metals of lanthanides with 4f in the core, each relaxed in both codes, our DFT code's and VASP's gradients at atoms other than the lanthanide and Pt differed by up to a quarter, and small ones and their asymmetries by more.", "Any hyperfine field from the 4f moments of Pr is left out.", "The remaining notes are on the crystal's structure and ground state.", "Pr is calculated as trivalent, with its 4f electrons held in the core, so their moment and levels are left out. Its PAW file is pslibrary's, regenerated with an added f projector that was set by agreement with VASP.", "r²SCAN can give a metal moments that are too large, or that the real one lacks, and can choose the wrong order."], "caution": "Some of these results are doubtful; see the notes after them.", "values": {"sites": {"Pr": {"Vzz_1e21_V_per_m2": null}, "Cr": {"Vzz_1e21_V_per_m2": 2.65, "asymmetry": 0.34, "isotope": "53Cr", "quadrupole_coupling_size_MHz": 9.61, "highest_NQR_line_MHz": 4.9}, "B1": {"Vzz_1e21_V_per_m2": 0.51, "asymmetry": 0.9, "Vzz_axis": "along c", "isotope": "11B", "quadrupole_coupling_size_MHz": 0.497, "highest_NQR_line_MHz": 0.28}, "B2": {"Vzz_1e21_V_per_m2": 0.8, "asymmetry": 0.11, "Vzz_axis": "along c", "isotope": "11B", "quadrupole_coupling_size_MHz": 0.788, "highest_NQR_line_MHz": 0.395}, "B3": {"Vzz_1e21_V_per_m2": 0.56, "asymmetry": 0.62, "Vzz_axis": "along c", "isotope": "11B", "quadrupole_coupling_size_MHz": 0.55, "highest_NQR_line_MHz": 0.292}, "B4": {"Vzz_1e21_V_per_m2": 0.18, "asymmetry": 0.04, "Vzz_axis": "along c", "isotope": "11B", "quadrupole_coupling_size_MHz": 0.176, "highest_NQR_line_MHz": 0.088}}}, "structure": {"cell": {"a": 6.087, "b": 11.78, "c": 3.59}, "sites": [["Pr", "4g", 0.1216, 0.1518, 0], ["Cr", "4g", 0.124, 0.4181, 0], ["B", "4h", 0.0249, 0.6874, 0.5], ["B", "4h", 0.1108, 0.5449, 0.5], ["B", "4h", 0.1431, 0.9671, 0.5], ["B", "4h", 0.2242, 0.8178, 0.5]], "relaxed_in": "r²SCAN", "starting_structure": "a calculated one from the Materials Project"}, "ground_state": {"method": "r²SCAN", "program": "our DFT code", "energy_above_hull_meV_per_atom": 0, "magnetic_order_without_4f_moments": "antiferromagnetic"}, "notes_on_the_results": {"notes": ["In 10²¹ V/m², Vzz comes out as +3.38 (asymmetry 0.96) at Pr. That isn't given as a value, since the 4f electrons are frozen as a round shell, which leaves out their own gradient.", "By Löwdin's projections, B1's p orbital along the axis of Vzz holds 0.85 electrons, and the two across it 0.85 each on average; B2's p orbital along the axis of Vzz holds 0.88 electrons, and the two across it 0.87 each on average; B3's p orbital along the axis of Vzz holds 0.85 electrons, and the two across it 0.85 each on average. These counts move charge from anions to cations, so they compare only between sites with like neighbours, and to about 0.03 electron. In our tests an imbalance of under 0.2 electron followed the gradient poorly.", "At Cr, a coarser mesh of k-points may change the gradient by up to a quarter, or by 0.04 × 10²¹ V/m² where it is small.", "Where the asymmetry is near 1, Vzz's sign and axis say little."]}, "run_times": {"this_property": ["Our DFT code, r²SCAN single point with electric field gradients, 2 runs (24 atoms, spin-polarised): 96 s (360 k-points) and 2.8 min (728 k-points) on 16 vCPUs (AMD EPYC).", "Our DFT code, r²SCAN single point (24 atoms, 360 k-points, spin-polarised): 1.7 min on 16 vCPUs (AMD EPYC).", "Together these used 99 vCPU-minutes."]}}